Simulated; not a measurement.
{"formula": "Cu2CoGeSe4", "space_group": "Pmn2_1", "property": "refractive index and optical absorption", "method": {"name": "r²SCAN by independent particles, moved to HSE06's gap, without excitons, local fields, phonons or spin–orbit coupling", "program": "dft", "known_error": "We have no test on magnets, and in our tests on 54 other crystals with direct gaps over 1.2 eV, it missed the refractive index measured below the gap by 3% on average."}, "notes": ["HSE06 can open a false gap in a magnetic chalcogenide, pnictide or intermetallic compound of V, Cr, Fe, Co or Ni that is really a metal, or make a real gap far too wide: in one of our tests three times the measured one.", "The onsets share the error of HSE06's gap. In our tests on 44 magnetic insulators of 3d metals, HSE06 missed the measured gap, mostly an edge of absorption, by 0.7 eV on average, and was usually too wide.", "The remaining notes are on the crystal's structure and ground state.", "r²SCAN can choose the wrong magnetic order, or give one to a crystal that really has none."], "caution": "Some of these results are doubtful; see the notes after them.", "values": {"refractive_index_at_long_wavelengths": 3.16, "electronic_permittivity": 9.98, "refractive_index_at_589_nm": 3.44, "refractive_index_at_589_nm_by_polarisation": {"along a": 3.29, "along b": 3.56, "along c": 3.46}, "birefringence_at_long_wavelengths": 0.184, "birefringence_at_589_nm": 0.256, "abbe_number": null, "onset_of_direct_absorption_at_1_per_μm_eV": 1.49, "onset_above_band_gap_eV": 0.15, "onset_of_direct_absorption_at_10_per_μm_eV": 1.61, "direct_absorption_at_589_nm_per_μm": 25, "efficiency_of_an_ideal_solar_cell_0.5_μm_thick_by_direct_absorption_percent": 29.2}, "structure": {"cell": {"a": 7.801, "b": 6.772, "c": 6.475}, "sites": [["Cu", "4b", 0.2513, 0.173, 0], ["Co", "2a", 0, 0.6598, 0.011], ["Ge", "2a", 0, 0.3339, 0.5075], ["Se", "2a", 0, 0.3284, 0.1345], ["Se", "2a", 0, 0.6646, 0.6366], ["Se", "4b", 0.2495, 0.8396, 0.1311]], "relaxed_in": "r²SCAN", "starting_structure": "a calculated one from the Materials Project"}, "ground_state": {"method": "r²SCAN", "program": "dft", "energy_above_hull_meV_per_atom": 20, "magnetic_order": "antiferromagnetic"}, "notes_on_the_results": {"notes": ["Every transition is moved up by 0.79 eV, which makes the least direct gap 1.39 eV, as in HSE06. The band gap in HSE06 is 1.34 eV, and without phonons nothing is absorbed between the two.", "The transition across r²SCAN's least direct gap is weak: its Kane energy 2|p|²/m is 0.03 eV, as a mean over polarisations (0.09 along a, 0.00 along b and 0.00 along c). The first transition at that point whose mean Kane energy is 1 eV or more lies 2.64 eV higher.", "Some polarisation reaches 1 per μm at 1.42 eV, and at 1.56 eV all of them do, a spread of 0.14 eV. By axis, it is first reached at 1.42 eV along a, 1.48 eV along b and 1.56 eV along c.", "Up to 8 eV, the mean ε₂, smoothed by 0.1 eV, has peaks of 8.4 at 2.3 eV, 9.0 at 5.1 eV and 7.8 at 6.0 eV.", "Light of 589 nm lies above the direct gap, so the index there is the real part of a complex one, which we haven't tested and which can change fast with the wavelength. The mean index doesn't rise from 656 nm to 486, where it is 3.54 and 3.12, so it has no Abbe number.", "Sunlight (AM1.5G) offers 35.0 mA/cm² above the band gap of 1.34 eV, of which a film 500 nm thick on a mirror, with no reflection at its front, absorbs 30.5. With only the radiative loss of a perfect absorber with that gap, a film's efficiency would be 29.2%. That is as uncertain as the absorption near the edge.", "The shift exceeds the gap that it corrects, so the strength of the absorption near the edge is uncertain. Where that absorption is strong, the index is uncertain too, even at long wavelengths. In a magnet one shift for all transitions is crude, and those within an ion's own shell, which colour many such crystals, are missing.", "The order of its spins splits polarisations that the given structure makes alike, so the spread of the onsets is unsure, and the birefringence may owe something to that order.", "The remaining notes are on the crystal's structure and ground state.", "Another structure of this formula, one from the Materials Project in space group I-4, lies 17 meV per atom below the crystal.", "Without a U, the gap in r²SCAN of a compound with moments on an open d shell can be several times too narrow."]}, "run_times": {"this_property": ["HSE06 single point with band energies (32 atoms, 12 k-points, bands at 8 k-points, spin-polarised): 5.0 min on 32 vCPUs (Intel Xeon).", "r²SCAN single point with independent-particle optics (32 atoms, 64 k-points, 415 bands, k·p interpolation between the k-points, spin-polarised): 8.3 min on 16 vCPUs (Intel Xeon).", "r²SCAN single point with independent-particle optics (32 atoms, 64 k-points, 1 k-point for the optics, 66 empty bands, spin-polarised): 8.9 min on 16 vCPUs (Intel Xeon).", "Together these used 7.3 vCPU-hours."]}}